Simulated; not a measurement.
{"formula": "Cu2CdSiTeSe3", "space_group": "Cm", "property": "elastic stiffness", "method": {"name": "r²SCAN, from the stresses under strains of about 1% with the atoms relaxed, at 0 K", "program": "dft", "known_error": "In our tests of r²SCAN on semiconductors and insulators without moments, the bulk modulus was typically 6% from the measured one (167 crystals), and the shear modulus 4%, mostly too high (57)."}, "notes": ["The constants are the independent ones, in Voigt's notation, with x along a and y in the plane of a and b.", "The first three moduli are a polycrystal's, as Hill's means of Reuss's and Voigt's bounds, and they give the sound speeds and the Debye temperature. The hydrostatic bulk modulus is a single crystal's, in the limit of zero pressure. The minimum conductivity is Cahill's estimate of what vibrations alone would carry in the same solid fully disordered, at high temperature, and isn't the crystal's.", "An elastically stable crystal can still have unstable vibrations.", "The values leave out spin–orbit coupling.", "The remaining notes are on the crystal's structure and ground state.", "r²SCAN puts Cu's and Ag's filled d levels too high, so such a compound's gap is typically 0.6 to 1.1 eV too narrow, and can close."], "structure": {"cell": {"a": 8.287, "b": 8.237, "c": 6.878, "beta": 126.03}, "sites": [["Cu", "4b", 0, 0.2373, 0], ["Cd", "2a", 0.4943, 0, 0.4776], ["Si", "2a", 0.9767, 0, 0.4798], ["Te", "2a", 0.3524, 0, 0.7599], ["Se", "2a", 0.8913, 0, 0.7448], ["Se", "4b", 0.3576, 0.2779, 0.2237]], "relaxed_in": "r²SCAN", "starting_structure": "a calculated one from the Open Quantum Materials Database"}, "values": {"bulk_modulus_GPa": 62.9, "shear_modulus_GPa": 25.2, "young_modulus_GPa": 66.8, "poisson_ratio": 0.32, "elastically_stable": true, "elastic_constants_GPa": {"C11": 107, "C12": 34.2, "C13": 51.1, "C22": 104, "C23": 53.0, "C33": 78.8, "C44": 34.8, "C55": 34.7, "C66": 16.2, "C15": 0.6, "C25": -0.3, "C35": 0.5, "C46": -0.8}, "density_g_per_cm3": 5.53, "hydrostatic_bulk_modulus_GPa": 62.8, "bulk_modulus_bounds_GPa": [62.8, 62.9], "shear_modulus_bounds_GPa": [23.3, 27.2], "universal_anisotropy_index": 0.86, "bulk_over_shear_modulus": 2.49, "young_moduli_along_x_y_z_GPa": [74.0, 68.3, 40.0], "linear_compressibilities_along_x_y_z_per_TPa": [4.76, 4.8, 6.37], "longitudinal_sound_speed_km_per_s": 4.18, "transverse_sound_speed_km_per_s": 2.14, "mean_sound_speed_km_per_s": 2.39, "debye_temperature_K": 248, "minimum_lattice_thermal_conductivity_W_per_m_K": 0.57}, "ground_state": {"method": "r²SCAN", "program": "dft", "energy_above_hull_meV_per_atom": 21, "magnetic_order": "none"}, "run_times": {"this_property": ["r²SCAN relaxation in a fixed cell for the elastic constants, 9 runs (8 atoms, 294 k-points): from 24 s (3 steps) to 70 s (5 steps) on 16 vCPUs (AMD EPYC), summing to 7.4 min."]}}